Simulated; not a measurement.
{"formula": "Ba3Pa2O5N2", "space_group": "I4/mmm", "property": "refractive index and optical absorption", "method": {"name": "r²SCAN by independent particles, moved to HSE06's gap, without excitons, local fields, phonons or spin–orbit coupling", "program": "dft", "known_error": "In our tests on 54 crystals with direct gaps over 1.2 eV, it missed the refractive index measured below the gap by 3% on average, while Abbe numbers were about a quarter too high, and absorption near the edge was often only half the measured."}, "notes": ["If p, d or f levels of Pa form a band edge, spin–orbit coupling mixes them, which can brighten a weak or forbidden transition, though not one that parity forbids, and can shrink the spread between polarisations. r²SCAN misplaces the f levels of Pa, so the transitions from or to them are unreliable.", "The onsets share the error of HSE06's gap. In our three tests on gaps that end in an empty f level, HSE06 without spin–orbit coupling lay 0 to 1.1 eV above the measured optical gap.", "Coordinates of k are in the reciprocal axes of the conventional cell.", "The remaining notes are on the crystal's structure and ground state.", "Few compounds of Pa have been made, so a missing competing phase is likelier than usual.", "Where empty 5f levels set the gap, that in r²SCAN can be far narrower than a hybrid functional's, and we haven't tested it against measurement.", "With spin–orbit coupling a gap in r²SCAN is usually too narrow, so it needn't be nearer the real one than the gap without."], "caution": "Some of these results are doubtful; see the notes after them.", "values": {"refractive_index_at_long_wavelengths": 2.15, "electronic_permittivity": 4.61, "refractive_index_at_589_nm": 2.22, "refractive_index_at_589_nm_by_polarisation": {"across c": 2.14, "along c": 2.36}, "birefringence_at_long_wavelengths": 0.197, "birefringence_at_589_nm": 0.221, "abbe_number": 21, "onset_of_direct_absorption_at_1_per_μm_eV": 3.65, "onset_above_band_gap_eV": 0.3, "onset_of_direct_absorption_at_10_per_μm_eV": 3.98, "direct_absorption_at_589_nm_per_μm": 0, "efficiency_of_an_ideal_solar_cell_0.5_μm_thick_by_direct_absorption_percent": 0.7}, "structure": {"cell": {"a": 4.458, "c": 22.428}, "sites": [["Ba", "2a", 0, 0, 0], ["Ba", "4e", 0, 0, 0.1909], ["Pa", "4e", 0, 0, 0.4006], ["O", "2b", 0, 0, 0.5], ["O", "8g", 0, 0.5, 0.0905], ["N", "4e", 0, 0, 0.3087]], "relaxed_in": "r²SCAN", "starting_structure": "a calculated one from the Alexandria database"}, "ground_state": {"method": "r²SCAN", "program": "dft", "energy_above_hull_meV_per_atom": 56, "magnetic_order": "none"}, "notes_on_the_results": {"notes": ["Every transition is moved up by 0.91 eV, which makes the least direct gap 3.35 eV, as in HSE06. That is also its band gap.", "The transition across r²SCAN's least direct gap, at the zone-boundary point k = (0, 0, 1), is forbidden or nearly so: its Kane energy 2|p|²/m is under 0.01 eV. The first transition at that point whose mean Kane energy is 1 eV or more lies 1.72 eV higher.", "Direct absorption that is under 1 per μm, but can still matter in a thick piece, begins at the least direct gap of 3.35 eV.", "Some polarisation reaches 1 per μm at 3.64 eV, and at 3.73 eV all of them do, a spread of 0.09 eV. By axis, it is first reached at 3.73 eV across c and 3.64 eV along c.", "Up to 10 eV, the mean ε₂, smoothed by 0.1 eV, has peaks of 3.4 at 5.1 eV, 5.1 at 6.2 eV and 6.9 at 8.0 eV.", "Spin–orbit coupling, which is left out, narrows the least direct gap by 0.23 eV, and may move the onsets by as much."]}, "run_times": {"this_property": ["HSE06 single point with band energies (12 atoms, 49 k-points, bands at 5 k-points): 2.3 min on 16 vCPUs (Intel Xeon).", "r²SCAN single point with independent-particle optics (12 atoms, 100 k-points, 50-point k-mesh for the optics, 132 bands, k·p interpolation between the k-points): 1.9 min on 4 vCPUs (Intel Xeon).", "r²SCAN single point with independent-particle optics (12 atoms, 100 k-points, 1 k-point for the optics, 59 empty bands): 24 s on 4 vCPUs (Intel Xeon).", "Together these used 47 vCPU-minutes."]}}